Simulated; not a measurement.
{"formula": "La6FeGe2", "space_group": "P-62m", "property": "orbital make-up of the electronic states", "method": {"name": "r²SCAN, with Löwdin's projections of the states", "program": "our DFT code", "known_error": "In our tests on 61 crystals, our DFT code and VASP agreed within 0.05 eV on a centre and 1 point on a share nine times in ten, but another choice of orbitals often changes a share by 10 to 60% of itself, and typically moves a centre by 0.1 eV, or by 0.3 for an early metal's d and 0.7 for a metal's p."}, "notes": ["Our DFT code projects the states on free atoms' orbitals, made orthogonal by Löwdin's method, and our own script averages over energy, so counts and shares are approximate.", "A shell's centre is the mean energy of the middle 80% of its filled states, over all its element's atoms, and its marks are the means around their 10% and 90% points. Its count includes its share of the bonds, so a formally empty shell has one too.", "Energies are from the Fermi level, and states are counted down to −12 eV, or −17 for La 5d, Ge 4s and Ge 4p. A shell may have gaps between its marks, so its centre is a mean and needn't be a level. Weight in a distant band can pull a mark far out, and the centre too.", "Densities of states are of both spins, and are converged to about 5%, except beside narrow peaks and in dips. Those at the Fermi level are averaged over about 0.1 eV, so beside a steep edge they take in its tail.", "The rest of the states lies in shells that aren't named, such as most elements' outer s, or in no orbital, as between the atoms. Most metals' empty p shells aren't projected on, so their neighbours' counts and shares take in part of that weight.", "The d shell of La is wide enough to take in part of the neighbours' states, so its weight in the filled states and at the Fermi level can be too high.", "The f shell of La is empty in the free atom, so its count is mixed in from other states, and its weight in the filled states and at the Fermi level depends much on the projection.", "The remaining notes are on the crystal's structure and ground state.", "r²SCAN puts the magnetic metals Cr, Fe and Co too low in energy beside many of their compounds, so one that has been made can seem unstable, most of all where that element is among its competing phases.", "r²SCAN can give a metal moments that are too large, or that the real one lacks, and can choose the wrong order."], "caution": "The crystal's structure or ground state is in some doubt; see the notes after the results.", "structure": {"cell": {"a": 8.059, "c": 4.614}, "sites": [["La", "3f", 0.4322, 0, 0], ["La", "3g", 0.7702, 0, 0.5], ["Fe", "1a", 0, 0, 0], ["Ge", "2d", "1/3", "2/3", 0.5]], "relaxed_in": "r²SCAN", "starting_structure": "a calculated one from the Alexandria database"}, "values": {"filled_shells": {"La 5d": {"electrons_per_atom": 2.3, "centre_eV": -1.55, "lower_mark_eV": -4.3, "upper_mark_eV": -0.4}, "La 4f": {"electrons_per_atom": 0.2, "centre_eV": -1.14, "lower_mark_eV": -2.9, "upper_mark_eV": -0.2}, "Fe 3d": {"electrons_per_atom": 6.6, "centre_eV": -2.59, "lower_mark_eV": -3.4, "upper_mark_eV": -0.8}, "Ge 4s": {"electrons_per_atom": 1.4, "centre_eV": -7.95, "lower_mark_eV": -8.2, "upper_mark_eV": -7.7}, "Ge 4p": {"electrons_per_atom": 3.0, "centre_eV": -1.81, "lower_mark_eV": -2.6, "upper_mark_eV": -1.0}}, "states_at_the_fermi_level_per_eV_per_atom": 0.75, "mean_states_per_eV_per_atom_in_ranges_from_the_fermi_level": {"−1.5 to 0 eV": 0.96, "−0.3 to 0 eV": 0.62, "0 to 0.3 eV": 0.96, "0 to 1.5 eV": 1.26}, "shares_at_the_fermi_level_percent": {"La 5d": 67, "La 4f": 9, "Fe 3d": 8, "Ge 4p": 5, "the rest": 11}, "states_at_the_fermi_level_per_eV_per_atom_of_its_element": {"La 5d": 0.75, "La 4f": 0.099, "Fe 3d": 0.52, "Ge 4s": 0.012, "Ge 4p": 0.16}}, "ground_state": {"method": "r²SCAN", "program": "our DFT code", "energy_above_hull_meV_per_atom": 51, "magnetic_order": "antiferromagnetic"}, "notes_on_the_results": {"notes": ["Within 1.5 eV of the Fermi level the density of states, per eV and atom and averaged over about 0.1 eV, is highest (1.99) at the upper end of that range. Within 1.5 eV of the Fermi level it is lowest (0.36) at −0.40 eV.", "The remaining notes are on the crystal's structure and ground state.", "In its magnetic order, a distortion shifts atoms by up to 0.02 Å, which is averaged out in the structure that is given."]}, "run_times": {"this_property": ["Our DFT code, r²SCAN single point with density of states (18 atoms, 5×5×5 k-mesh, 10×10×10 k-mesh for the density of states, spin-polarised): 13 min on 16 vCPUs (AMD EPYC)."]}}